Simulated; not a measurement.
{"formula": "Sm3TaO7", "space_group": "Cmcm", "property": "band gap under pressure", "method": {"name": "r²SCAN, from cells of slightly less and more volume with the shape and atoms relaxed, at 0 K", "program": "our DFT code", "known_error": "In our tests of r²SCAN on nine mostly stiff crystals without moments, the gap's dE/d ln V was on average 1.0 eV from the measured one and its dE/dP 7 meV per GPa, though a soft crystal's error per GPa can be many times that; none of those tests used our PAW files with 4f in the core."}, "notes": ["With 4f held in the core, the band edges are those of the other electrons, and the real crystal may have a 4f level between them.", "The slopes leave out spin–orbit coupling, which can change them.", "The remaining notes are on the crystal's structure and ground state.", "A measured crystal that otherwise matches it is reported with a distortion to a lower symmetry, which the calculated one lacks.", "Sm is calculated as trivalent, with its 4f electrons held in the core, so their moment and levels are left out. Its PAW file is pslibrary's, regenerated with an added f projector that was set by agreement with VASP.", "Sm's empty 4f level may really lie below the conduction band, and narrow the gap.", "The gap in r²SCAN is usually too narrow, unless a real 4f level lies inside it.", "With spin–orbit coupling a gap in r²SCAN is usually too narrow, so it needn't be nearer the real one than the gap without.", "The ground state's values with spin–orbit coupling are our DFT code's without it, plus the changes that VASP finds in r²SCAN, since our DFT code can't add it with our PAW files that hold 4f electrons in the core."], "caution": "Some of these results are doubtful; see the notes after them.", "values": {"gap_slope_with_pressure_meV_per_GPa": -0.7, "gap_slope_with_log_volume_eV": 0.12, "least_direct_gap_slope_with_log_volume_eV": 0.08, "hydrostatic_bulk_modulus_GPa": 168}, "structure": {"cell": {"a": 7.55, "b": 10.714, "c": 7.607}, "sites": [["Sm", "4a", 0, 0, 0], ["Sm", "8g", 0.2325, 0.2681, 0.25], ["Ta", "4b", 0, 0.5, 0], ["O", "4c", 0, 0.1355, 0.25], ["O", "4c", 0, 0.4393, 0.25], ["O", "4c", 0, 0.8705, 0.25], ["O", "16h", 0.1932, 0.3771, 0.5305]], "relaxed_in": "r²SCAN", "starting_structure": "a calculated one from the Materials Project"}, "ground_state": {"method": "r²SCAN", "program": "our DFT code", "energy_above_hull_meV_per_atom": 0, "band_gap_eV": 4.03, "band_gap_with_spin_orbit_eV": 3.88, "magnetic_order_without_4f_moments": "none"}, "notes_on_the_results": {"notes": ["With 2% less and more volume (steps of 0.02 in ln V), and the shape and atoms relaxed, the pressure changes by +3.51 and −3.20 GPa, which is a bulk modulus of 168 GPa. Each 1% of volume changes a by 0.43%, b by 0.31% and c by 0.26%.", "The r²SCAN gap changes by −3 meV when squeezed and by +1 meV when stretched, so dE/d ln V is 0.12 eV and dE/dP is −0.7 meV per GPa. The two sides differ, so that slope is rough.", "The least direct gap changes by −3 meV when squeezed and by +1 meV when stretched, so its dE/d ln V is 0.08 eV and its dE/dP is −0.5 meV per GPa. The two sides differ, so that slope is rough.", "A slope of under 1 eV in the volume is within the method's error, so even its sign is unsure.", "The remaining notes are on the crystal's structure and ground state.", "The ground state's band edges weren't searched for again with spin–orbit coupling, so its gap with that may be too wide."]}, "run_times": {"this_property": ["Our DFT code, r²SCAN relaxation in a fixed cell, 6 runs (22 atoms, 128 k-points): from 13 s (4 steps) to 22 s (5 steps) on 16 vCPUs (AMD EPYC), summing to 99 s.", "Our DFT code, r²SCAN single point with band energies, 3 runs (22 atoms, 36 k-points, bands at 36 k-points): 5 to 8 s each on 16 vCPUs (AMD EPYC), summing to 21 s.", "Together these used 32 vCPU-minutes."]}}